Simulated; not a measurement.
{"formula": "MgSO4·H2O", "space_group": "C2/c", "property": "dielectric response", "method": {"name": "r²SCAN perturbation theory, at 0 K", "program": "dft"}, "notes": ["Harmonic stretches of bonds to H lie several per cent above the real ones.", "Any group that turns in the real crystal, and would add to the static permittivity, is held here in one orientation.", "The indices and the reflectance, at normal incidence, hold well below the gap and above the vibrations, and the polarisability is by Clausius and Mossotti's relation. A single permittivity is a mean over directions, and the single index and the reflectance follow from the mean electronic permittivity. The principal indices are listed lowest first, and the birefringence is their spread.", "Tensors have x along a and y in the plane of a and b, and a Born tensor is that of the atom at its site's listed position, with a row for each direction of the field. An element's sites are numbered in the structure's order.", "The listed frequencies are harmonic, at Γ and transverse, with each degenerate set given once. Stability away from Γ wasn't calculated.", "The remaining notes are on the crystal's structure and ground state.", "The gap in r²SCAN is typically 20 to 30% too narrow, by our tests."], "values": {"static_permittivity": 5.8, "electronic_permittivity": 2.38, "ionic_permittivity": 3.42, "refractive_index": 1.54, "principal_refractive_indices": [1.516, 1.524, 1.59], "birefringence": 0.074, "reflectance_below_the_gap": 0.046, "electronic_polarisability_Å3_per_formula_unit": 6.7, "static_permittivity_tensor": [[7.65, 0, 0.59], [0, 4.47, 0], [0.59, 0, 5.29]], "electronic_permittivity_tensor": [[2.52, 0, -0.05], [0, 2.32, 0], [-0.05, 0, 2.31]], "born_charges_e": [{"site": "Mg", "mean": 2.22, "tensor": [[2.15, -0.27, 0.02], [-0.28, 2.3, -0.08], [-0.32, -0.11, 2.19]]}, {"site": "H", "mean": 0.67, "tensor": [[1.17, -0.32, -0.16], [-0.17, 0.41, 0.05], [-0.06, 0.01, 0.42]]}, {"site": "S", "mean": 3.49, "tensor": [[3.75, 0, -0.16], [0, 3.31, 0], [-0.08, 0, 3.41]]}, {"site": "O1", "mean": -1.18, "tensor": [[-1.61, 0, 0.06], [0, -0.85, 0], [-0.01, 0, -1.07]]}, {"site": "O2", "mean": -1.41, "tensor": [[-1.46, 0.41, 0.52], [0.41, -1.31, -0.45], [0.53, -0.45, -1.47]]}, {"site": "O3", "mean": -1.52, "tensor": [[-1.86, 0.44, -0.32], [0.35, -1.48, 0.45], [-0.26, 0.46, -1.22]]}], "infrared_active_frequencies_cm-1": [116, 123, 197, 222, 231, 241, 319, 329, 359, 375, 377, 386, 436, 532, 593, 620, 630, 703, 910, 946, 1024, 1105, 1144, 1187, 1603, 3308, 3326], "permittivity_that_each_adds": [0.04, 0.06, 0.57, 0.02, 0.05, 0.74, 0.24, 0.17, 0.09, 0.29, 0.06, 0.15, 0.0, 0.02, 0.23, 0.1, 0.01, 0.04, 0.2, 0.0, 0.02, 0.06, 0.1, 0.11, 0.01, 0.04, 0.01], "other_optical_frequencies_cm-1": [65, 119, 139, 203, 225, 231, 256, 277, 328, 425, 504, 588, 621, 625, 697, 957, 973, 1023, 1086, 1117, 1223, 1589, 3309, 3312], "highest_polar_longitudinal_frequency_cm-1": 3393}, "measured": ["Measured: highest zone-centre phonon 3388 cm⁻¹ (powder, 295 K, Raman).", "Measured: highest zone-centre phonon 3367 cm⁻¹ (powder, 295 K, FTIR transmission in KBr).", "Measured: refractive index 1.523 (monoclinic, single value listed).", "Measured: refractive index 1.53 (kieserite, at 589 nm, anisotropic crystal).", "Measured: refractive index 1.53 (kieserite, at 589 nm, single value).", "Measured: size of the birefringence 0.064 (kieserite, at 589 nm, gamma minus alpha).", "Measured: size of the birefringence 0.064 (kieserite, single crystal, n_gamma - n_alpha, no detectable change up to about 40 deg below decomposition).", "Measured: static permittivity 8.2 (kieserite, natural mineral)."], "structure": {"cell": {"a": 6.783, "b": 7.775, "c": 7.507, "beta": 116.09}, "sites": [["Mg", "4c", 0.25, 0.25, 0], ["H", "8f", 0.0875, 0.0439, 0.7057], ["S", "4e", 0, 0.4113, 0.25], ["O", "4e", 0, 0.8812, 0.25], ["O", "8f", 0.0259, 0.3037, 0.1013], ["O", "8f", 0.1972, 0.477, 0.8466]], "relaxed_in": "r²SCAN", "starting_structure": "a measured one from the Crystallography Open Database"}, "ground_state": {"method": "r²SCAN", "program": "dft", "energy_above_hull_meV_per_atom": 0, "magnetic_order": "none"}, "notes_on_the_results": {"notes": ["Of the 3.42 that the ions add to the mean permittivity, 0.74 comes from the vibration at 241 cm⁻¹ (kinetic energy 68% O and 25% H), 0.57 from that at 197 cm⁻¹ (49% O and 43% Mg) and 0.29 from that at 375 cm⁻¹ (57% Mg and 38% O). The polar vibrations' mean frequency, weighted by what each adds and taken over inverse squares, is 294 cm⁻¹. That leaves out those under 197 cm⁻¹, which together add only 0.10.", "The lowest optical vibration's kinetic energy is 88% O and 11% S, and the highest one's 96% H.", "The structure's symmetry forbids piezoelectricity."], "on_the_method": {"known_error": "In our tests against measurements, in r²SCAN, electronic permittivities of main-group and closed-shell compounds were typically 4% too high (65 crystals), and static ones under 20 were 4% off (85, mostly measured at room temperature), but no tested crystal was molecular or hydrogen-bonded."}}, "run_times": {"this_property": ["r²SCAN DFPT Γ-point phonons, permittivity and Born charges with their ground state (18 atoms, 63 k-points, further k-points of its own for the field's response): 24 s on 16 vCPUs (AMD EPYC)."]}}